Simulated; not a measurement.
{"formula": "P4ON6", "space_group": "Pnnm", "property": "Bader charges", "method": {"name": "r²SCAN, with Bader's analysis of the density", "program": "our DFT code", "known_error": "In our tests on over 100 crystals, our DFT code's and VASP's mean charges of an element differed by 0.01 e in the median, and by about 0.3 e at most, in perchlorates, where our DFT code's match a calculation with all the electrons."}, "notes": ["Sites are numbered by element in the order of the structure's list, and are given only where an element's atoms differ by 0.05 e or more.", "A Bader charge is not an oxidation state: in a salt it's usually smaller, and in an alloy it also counts how the atoms share the space.", "Our own script averages the atoms' charges, and gives any maximum of the density on a bond between two like atoms of a non-metal or metalloid to those atoms.", "The remaining notes are on the crystal's structure and ground state.", "The gap in r²SCAN is typically 20 to 30% too narrow, by our tests."], "values": {"mean_charges_e": {"P": 3.72, "O": -1.63, "N": -2.21}, "charges_of_unlike_sites_e": {"P1": 3.67, "P2": 3.78}, "mean_basin_volumes_Å3": {"P": 3.4, "O": 15.2, "N": 18.0}}, "structure": {"cell": {"a": 6.115, "b": 6.859, "c": 6.839}, "sites": [["P", "4e", 0, 0, 0.1859], ["P", "4g", 0.2057, 0.36, 0], ["O", "2c", 0, 0.5, 0], ["N", "4g", 0.1022, 0.137, 0], ["N", "8h", 0.1754, 0.8794, 0.2987]], "relaxed_in": "r²SCAN", "starting_structure": "a calculated one from the Materials Project"}, "ground_state": {"method": "r²SCAN", "program": "our DFT code", "energy_above_hull_meV_per_atom": 0, "magnetic_order": "none"}, "notes_on_the_results": {"notes": ["The basins leave out 5% of the cell, where the density is under 0.001 electrons per bohr³."]}, "run_times": {"this_property": ["Our DFT code, r²SCAN single point with Bader charges (22 atoms, 128 k-points): 28 s on 4 vCPUs (AMD EPYC)."]}}